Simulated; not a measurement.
{"formula": "SrMn2AsP", "space_group": "I4mm", "property": "orbital make-up of the electronic states", "method": {"name": "r²SCAN, with Löwdin's projections of the states", "program": "our DFT code", "known_error": "In our tests on 61 crystals, our DFT code and VASP agreed within 0.05 eV on a centre and 1 point on a share nine times in ten, but another choice of orbitals often changes a share by 10 to 60% of itself, and typically moves a centre by 0.1 eV, or by 0.3 for an early metal's d and 0.7 for a metal's p."}, "notes": ["Our DFT code projects the states on free atoms' orbitals, made orthogonal by Löwdin's method, and our own script averages over energy, so counts and shares are approximate.", "A shell's centre is the mean energy of the middle 80% of its filled states, over all its element's atoms, and its marks are the means around their 10% and 90% points. Its count includes its share of the bonds, so a formally empty shell has one too.", "Energies are from the valence-band top, and states are counted down to −12 eV, or −17 for As 4s, As 4p and P 3p. A shell may have gaps between its marks, so its centre is a mean and needn't be a level. Weight in a distant band can pull a mark far out, and the centre too.", "The shares of the highest filled and the lowest empty state are means over any states that are degenerate with them. Those within 0.3 eV can differ, since a flatter band nearby can outweigh that state.", "The rest of the states lies in shells that aren't named, such as most elements' outer s, or in no orbital, as between the atoms. Most metals' empty p shells aren't projected on, so their neighbours' counts and shares take in part of that weight.", "The empty d shell of Sr is projected on for the shares, and not for the counts.", "The d shell of Sr is wide enough to take in part of the neighbours' states, so its weight in the filled states can be too high.", "The remaining notes are on the crystal's structure and ground state.", "r²SCAN can choose the wrong magnetic order, or give one to a crystal that really has none."], "caution": "The crystal's structure or ground state is in some doubt; see the notes after the results.", "structure": {"cell": {"a": 4.025, "c": 12.824}, "sites": [["Sr", "2a", 0, 0, 0], ["Mn", "4b", 0, 0.5, 0.2427], ["As", "2a", 0, 0, 0.3618], ["P", "2a", 0, 0, 0.6361]], "relaxed_in": "r²SCAN", "starting_structure": "a calculated one from the Open Quantum Materials Database"}, "values": {"filled_shells": {"Mn 3d": {"electrons_per_atom": 5.6, "centre_eV": -3.12, "lower_mark_eV": -4.6, "upper_mark_eV": -1.1}, "As 4s": {"electrons_per_atom": 1.7, "centre_eV": -11.12, "lower_mark_eV": -11.7, "upper_mark_eV": -7.4}, "As 4p": {"electrons_per_atom": 4.5, "centre_eV": -2.98, "lower_mark_eV": -4.9, "upper_mark_eV": -0.9}, "P 3p": {"electrons_per_atom": 4.5, "centre_eV": -3.23, "lower_mark_eV": -5.1, "upper_mark_eV": -0.9}}, "shares_within_0.3_eV_of_the_valence_band_top_percent": {"Mn 3d": 49, "As 4p": 24, "P 3p": 20, "Sr 4d": 5, "the rest": 3}, "shares_within_0.3_eV_of_the_conduction_band_bottom_percent": {"Mn 3d": 64, "Sr 4d": 17, "As 4p": 2, "P 3p": 1, "the rest": 15}, "shares_of_the_highest_filled_state_percent": {"Mn 3d": 58, "P 3p": 19, "As 4p": 19, "Sr 4d": 3, "the rest": 2}, "shares_of_the_lowest_empty_state_percent": {"Mn 3d": 63, "Sr 4d": 19, "the rest": 17}}, "ground_state": {"method": "r²SCAN", "program": "our DFT code", "energy_above_hull_meV_per_atom": 6, "magnetic_order": "antiferromagnetic"}, "notes_on_the_results": {"notes": ["The remaining notes are on the crystal's structure and ground state.", "Without a U, the gap in r²SCAN of a compound with moments on an open d shell can be several times too narrow."]}, "run_times": {"this_property": ["Our DFT code, r²SCAN single point with density of states, 2 runs (5 atoms, 8×8×8 k-mesh, 15×15×15 k-mesh for the density of states, spin-polarised): 44 to 47 s each on 16 vCPUs (AMD EPYC).", "Of these, the runs added for the analysis of the shells (methods run: r²SCAN) used 12 vCPU-minutes.", "Of these, the runs added for the analysis of the band edges (methods run: r²SCAN) used 13 vCPU-minutes.", "A calculation may also rest on runs that weren't added for it."]}}